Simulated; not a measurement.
{"formula": "Cu2SnF8", "space_group": "C2/m", "property": "phonon spectrum", "method": {"name": "harmonic phonons by finite displacements in r²SCAN", "program": "The DFT code for the forces and phonopy 4.13 for the interpolation, with our own scripts for the force constants and sums", "known_error": "In our tests of r²SCAN on magnetic insulators, mostly with a U, the highest optical frequency at Γ, without any longitudinal shift, was typically 1% from the measured one and at worst 35% (17 crystals), and the entropy, which lacks the spins' part, up to 22% too low (4)."}, "notes": ["The force constants are from frozen waves at 6 distinct wavevectors, on a superlattice that is at least 9 Å across.", "The LO–TO splitting is from Born charges and ε∞ found by perturbation theory with PBEsol+U, on the crystal as relaxed in PBEsol+U, with a U of 7 eV on Cu, so the longitudinal modes and the highest frequency are less sure than the rest.", "The optical frequencies at Γ are without the shift of the longitudinal modes.", "On a superlattice under 10 Å across the displacements may be off by 5% or more, since it has few of the long waves on which they rest.", "The sums over the modes are given whether or not the crystal survives to each temperature, and leave out anharmonicity, thermal expansion and the spins' part.", "An instability between the calculated wavevectors could be missed, as could a weak one to a uniform strain.", "The Debye temperature is that of a Debye spectrum with the same mean frequency, and can lie far from the usual one, which rests on the sound waves.", "The dispersion's lines are in the reciprocal axes of the conventional cell, and run from Γ up to the wave that doubles the primitive cell. A point with * is interpolated, which is least sure for the lowest branches, and can make a real mode imaginary. At ζ = 0 the longitudinal modes have their shift for that direction. On a superlattice under 10 Å across, a low mode with * can be off by half or more, as one was in our test of HfVGe.", "Wavevectors q are in the reciprocal axes of the conventional cell.", "The values leave out spin–orbit coupling.", "The remaining notes are on the crystal's structure and ground state.", "r²SCAN can choose the wrong magnetic order, or give one to a crystal that really has none."], "caution": "The crystal's structure or ground state is in some doubt; see the notes after the results.", "values": {"has_imaginary_modes": false, "highest_frequency_cm-1": 642, "optical_frequencies_at_gamma_cm-1": [74, 92, 93, 120, 125, 131, 157, 172, 176, 198, 199, 209, 217, 232, 268, 270, 285, 287, 297, 312, 326, 350, 450, 477, 493, 511, 550, 550, 576, 608], "highest_longitudinal_frequency_at_gamma_cm-1": 642, "frequencies_at_zone_boundary_cm-1": {"q = (0, 0, 1/2)": [39, 43, 50, 95, 100, 104, 114, 115, 121, 146, 158, 183, 206, 214, 219, 222, 240, 255, 262, 269, 284, 312, 313, 332, 378, 451, 476, 497, 520, 544, 550, 590, 601], "q = (1, 0, 0)": [41, 62, 69, 95, 104, 122, 128, 143, 144, 148, 166, 167, 174, 188, 196, 232, 236, 264, 278, 280, 299, 316, 319, 333, 342, 474, 482, 498, 550, 550, 554, 598, 602], "q = (1/2, 1/2, 1/2)": [42, 68, 82, 85, 101, 106, 115, 128, 143, 146, 158, 170, 172, 179, 193, 219, 227, 247, 254, 258, 296, 298, 324, 348, 378, 433, 497, 516, 524, 540, 556, 582, 605], "q = (1/2, 1/2, 0)": [48, 61, 78, 83, 115, 118, 124, 136, 144, 144, 162, 166, 173, 201, 205, 221, 240, 241, 264, 269, 284, 314, 338, 343, 353, 420, 498, 504, 538, 548, 553, 613, 622], "q = (1, 0, 1/2)": [75, 97, 105, 108, 112, 113, 117, 121, 143, 148, 152, 166, 183, 189, 201, 207, 236, 248, 270, 271, 290, 308, 309, 351, 363, 480, 494, 497, 538, 542, 548, 584, 588]}, "dispersion_cm-1": {"(ζ, 0, 0)": {"ζ = 0": [0, 0, 0, 74, 92, 93, 120, 125, 131, 158, 172, 176, 198, 199, 209, 231, 232, 268, 270, 285, 292, 297, 312, 336, 350, 450, 477, 494, 511, 550, 573, 608, 642], "ζ = 1/2*": [28, 42, 73, 90, 93, 109, 129, 130, 135, 159, 172, 174, 174, 185, 198, 233, 234, 267, 271, 291, 292, 309, 316, 331, 349, 472, 475, 495, 514, 553, 570, 601, 627], "ζ = 1": [41, 62, 69, 95, 104, 122, 128, 143, 144, 148, 166, 167, 174, 188, 196, 232, 236, 264, 278, 280, 299, 316, 319, 333, 342, 474, 482, 498, 550, 550, 554, 598, 602]}, "(0, ζ, 0)": {"ζ = 0": [0, 0, 0, 74, 92, 93, 124, 125, 131, 157, 172, 179, 198, 209, 217, 230, 232, 268, 276, 285, 287, 297, 326, 343, 350, 450, 477, 493, 511, 550, 576, 608, 628], "ζ = 1/2*": [38, 59, 71, 97, 100, 120, 126, 127, 135, 148, 165, 170, 193, 203, 208, 212, 233, 249, 264, 268, 286, 324, 327, 343, 351, 426, 479, 515, 537, 552, 578, 600, 611], "ζ = 1": [41, 62, 69, 95, 104, 122, 128, 143, 144, 148, 166, 167, 174, 188, 196, 232, 236, 264, 278, 280, 299, 316, 319, 333, 342, 474, 482, 498, 550, 550, 554, 598, 602]}, "(0, 0, ζ)": {"ζ = 0": [0, 0, 0, 74, 92, 101, 120, 125, 131, 172, 176, 198, 199, 209, 217, 232, 255, 268, 270, 285, 288, 297, 312, 350, 359, 450, 477, 498, 511, 550, 551, 599, 608], "ζ = 1/4*": [27, 30, 63, 71, 97, 104, 110, 118, 131, 159, 170, 199, 199, 212, 213, 236, 246, 248, 266, 275, 291, 306, 313, 340, 370, 450, 477, 498, 515, 548, 550, 594, 605], "ζ = 1/2": [39, 43, 50, 95, 100, 104, 114, 115, 121, 146, 158, 183, 206, 214, 219, 222, 240, 255, 262, 269, 284, 312, 313, 332, 378, 451, 476, 497, 520, 544, 550, 590, 601]}}, "density_of_states": {"bin_width_cm-1": 40, "percent_of_modes": [1, 7, 11, 12, 11, 9, 9, 8, 6, 2, 1, 3, 6, 7, 4, 3, 0]}, "mean_frequency_cm-1": 275, "mean_frequency_by_element_cm-1": {"Cu": 201, "Sn": 217, "F": 301}, "debye_temperature_of_the_mean_frequency_K": 528, "widest_gap_cm-1": 36, "branch_groups": [{"branches": 25, "range_cm-1": [0, 384], "kinetic_energy_percent": {"F": 68, "Cu": 22, "Sn": 10}}, {"branches": 8, "range_cm-1": [420, 642], "kinetic_energy_percent": {"F": 86}}], "zero_point_energy_meV_per_atom": 51.2, "vibrational_free_energy_meV_per_atom": {"50 K": 51, "100 K": 48, "200 K": 35, "298 K": 13, "600 K": -94, "1000 K": -292}, "vibrational_entropy_J_per_K_mol_atoms": {"50 K": 2.4, "100 K": 7.6, "200 K": 17.6, "298 K": 25.4, "600 K": 41.2, "1000 K": 53.6}, "isochoric_heat_capacity_J_per_K_mol_atoms": {"50 K": 4.7, "100 K": 10.9, "200 K": 17.9, "298 K": 21.0, "600 K": 23.8, "1000 K": 24.5}, "isochoric_specific_heat_at_298_K_J_per_g_K": 0.579, "mean_on_site_force_constant_N_per_m": {"Cu": 219, "Sn": 540, "F": 133}, "rms_displacement_along_one_axis_at_298_K_Å": {"Cu": 0.102, "Sn": 0.093, "F": 0.132}, "rms_displacement_along_one_axis_at_0_K_Å": {"Cu": 0.045, "Sn": 0.035, "F": 0.067}, "rms_displacement_by_axis_at_298_K_Å": {"Cu": {"a": 0.094, "b": 0.096, "c": 0.116}, "Sn": {"a": 0.089, "b": 0.086, "c": 0.104}, "F": {"a": 0.122, "b": 0.132, "c": 0.143}}}, "structure": {"cell": {"a": 8.856, "b": 6.785, "c": 4.556, "beta": 92.6}, "sites": [["Cu", "4i", 0.3836, 0, 0.7397], ["Sn", "2a", 0, 0, 0], ["F", "4i", 0.1692, 0, 0.7283], ["F", "4i", 0.4079, 0, 0.2524], ["F", "8j", 0.1105, 0.2051, 0.2284]], "relaxed_in": "r²SCAN", "starting_structure": "a calculated one from the Alexandria database"}, "ground_state": {"method": "r²SCAN", "program": "dft", "energy_above_hull_meV_per_atom": 49, "magnetic_order": "antiferromagnetic"}, "notes_on_the_results": {"notes": ["The zone's boundary is listed only where a wave doubles the cell. The softest mode there has 100% of its kinetic energy on F. F moves furthest.", "The forces are those of its calculated antiferromagnetic order at 0 K.", "The remaining notes are on the crystal's structure and ground state.", "Without a U, the gap in r²SCAN of a compound with moments on an open d shell can be several times too narrow."]}, "run_times": {"this_property": ["r²SCAN single point, 92 runs (spin-polarised): from 28 s (22 atoms, 216 k-points) to 1.7 min (44 atoms, 108 k-points) on 16 vCPUs, summing to 1.8 h.", "PBEsol+U single point, 4 runs (22 atoms, spin-polarised): from 10 s (24 k-points, light settings) to 17 s (32 k-points) on 4 vCPUs (AMD EPYC), summing to 52 s.", "PBEsol+U single point (22 atoms, 144 k-points, spin-polarised): 15 s on 16 vCPUs (AMD EPYC).", "PBEsol+U search for the lowest filling of the orbitals, 2 runs (22 atoms, 18 k-points, spin-polarised, light settings): 8 to 58 s each on 4 vCPUs (AMD EPYC).", "PBEsol+U relaxation (22 atoms, 32 k-points, spin-polarised, 8 steps): 20 s on 16 vCPUs (AMD EPYC).", "PBEsol+U single point with band energies, 3 runs (22 atoms, 144 k-points, spin-polarised): from 16 s (bands at 20 k-points) to 24 s (bands at 94 k-points) on 16 vCPUs (AMD EPYC), summing to 58 s.", "PBEsol+U DFPT permittivity and Born charges with their ground state (22 atoms, 36 k-points, further k-points of its own for the field's response, spin-polarised): 27 s on 16 vCPUs (AMD EPYC).", "phonopy, phonon spectrum and thermal properties from given force constants (11 atoms): 4 s on 4 vCPUs (AMD EPYC).", "phonopy, phonon density of states from given force constants (11 atoms): 3 s on 4 vCPUs (AMD EPYC).", "phonopy, phonon dispersion from given force constants (11 atoms): 2 s on 4 vCPUs (AMD EPYC).", "Together these used 30 vCPU-hours."]}}